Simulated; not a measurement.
{"formula": "Cu2MnGaTe4", "space_group": "I-42m", "property": "plasma frequency and Fermi velocity", "method": {"name": "r²SCAN+rVV10", "program": "The DFT code and BoltzTraP2 26.3.1", "known_error": "In our tests on 28 metals, its plasma frequencies missed the measured ones by 13% in the median and were mostly too high, most of all in the magnets Fe and FeSn, at 1.7 and 2.6 times the measured."}, "notes": ["BoltzTraP2 interpolated the bands from 288 irreducible k-points. The sums over the Fermi surface are at 300 K, without spin–orbit coupling. The plasma frequency is Drude's, unscreened. All electrons are taken to have one mean free path λ, which isn't calculated. Correlations that make electrons heavier are left out.", "These are the figures of the magnetic order that is given, and can change much with that order.", "The remaining notes are on the crystal's structure and ground state.", "r²SCAN+rVV10 can give a metal moments that are too large, or that the real one lacks, and can choose the wrong order."], "structure": {"cell": {"a": 6.022, "c": 11.95}, "sites": [["Cu", "4d", 0, 0.5, 0.25], ["Mn", "2a", 0, 0, 0], ["Ga", "2b", 0, 0, 0.5], ["Te", "8i", 0.2531, 0.2531, 0.1323]], "relaxed_in": "r²SCAN+rVV10", "starting_structure": "a calculated one from the Alexandria database"}, "values": {"plasma_frequency_eV": 2.67, "rms_fermi_velocity_1e5_m_per_s": 4.63, "resistivity_times_mean_free_path_1e-16_ohm_m2": 35.8, "lowest_plasma_frequency_eV": 2.66, "highest_plasma_frequency_eV": 2.67, "resistivity_times_mean_free_path_along_best_axis_1e-16_ohm_m2": 35.7, "resistivity_times_mean_free_path_along_worst_axis_1e-16_ohm_m2": 35.8, "spin_polarisation_of_current_percent": 100}, "ground_state": {"method": "r²SCAN+rVV10", "program": "dft", "energy_above_hull_meV_per_atom": 29, "magnetic_order": "ferromagnetic"}, "notes_on_the_results": {"notes": ["The plasma frequency is 2.67 eV in the ab plane and 2.66 along c, with a root mean square of 2.67.", "The resistivity times λ is 35.7 × 10⁻¹⁶ Ω m² in the ab plane and 35.8 along c, with a harmonic mean of 35.8.", "The mean plasma frequency is 2.67 eV for the majority spin and 0.07 eV for the minority spin, which add in squares. In these sums the two spins have 0.34 and 0.00 states per eV and atom. With one relaxation time, the current's spin polarisation is 100%, in favour of the majority spin."]}, "run_times": {"this_property": ["r²SCAN+rVV10 single point with band energies, 5 runs (8 atoms, 432 k-points, spin-polarised): from 25 s (bands at 46 k-points) to 57 s (bands at 320 k-points) on 16 vCPUs (AMD EPYC), summing to 3.6 min.", "BoltzTraP2, band interpolation and Boltzmann transport, 3 runs (8 atoms, 7 bands): from 7 s (100 irreducible k-points) to 8 s (288 irreducible k-points) on 4 vCPUs (AMD EPYC), summing to 23 s.", "Together these used 59 vCPU-minutes."]}}